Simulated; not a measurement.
{"formula": "CuMnTeSe", "space_group": "R3m", "property": "magnetic ground state among collinear orders", "method": {"name": "r²SCAN+rVV10", "program": "dft", "known_error": "On metals of V to Ni other than oxides and halides in our tests, it told rightly whether a magnet has a net moment or is an antiferromagnet in 82 of 96, made strong magnets' net moments 14% too large on average, and gave moments to 13 of 22 that have no magnetic order. Its competing phases and elements may have used any of our builds. Put on one zero, their energies agreed within 0.13 meV per atom in nine of ten, but about one magnetic run in fifty ended in another state."}, "notes": ["The moments are spins alone, and a site's is that within a sphere whose radius is about 0.4 of its atom's shortest bond.", "The values with spin–orbit coupling rest on a further run, with no atom moved and the spins started along c. All the others leave it out.", "Plain r²SCAN's moments in the antiferromagnetic metals that we tested were about right where the measured ones are large, but 1 to 2 μB too high where those are about 2 μB or less. Plain r²SCAN also gives moments, small or large, to many metals that have no magnetic order.", "Without a U, r²SCAN+rVV10 can turn an insulating sulfide or selenide with moments into a metal, as r²SCAN did GaV₄S₈ in our tests, though most such metals had no gap in HSE06 either."], "caution": "Some of these results are doubtful; see the notes after them.", "structure": {"cell": {"a": 4.072, "c": 20.528}, "sites": [["Cu", "3a", 0, 0, 0], ["Mn", "3a", 0, 0, 0.4898], ["Te", "3a", 0, 0, 0.6214], ["Se", "3a", 0, 0, 0.1164]], "relaxed_in": "r²SCAN+rVV10", "starting_structure": "a calculated one from the Alexandria database"}, "values": {"magnetic_order": "antiferromagnetic", "kind_of_order_is_decided_in_this_method": true, "net_moment_μB_per_formula_unit": 0.0, "site_moments_μB": {"Cu": [0.06, -0.06], "Mn": [4.14, -4.14], "Te": [0.06, -0.06]}, "with_spin_orbit": {"sizes_of_spin_moments_μB": {"Mn": 4.14}}, "without_it_on_the_same_k_points": {"sizes_of_spin_moments_μB": {"Mn": 4.14}}, "list_of_orders": [{"order": "the ground state's order (spins opposed in 2/3 of the Mn–Mn pairs at 4.10 Å, 2/3 at 7.10 Å and 2/3 at 7.19 Å)", "energy_meV_per_magnetic_atom": -17.1}, {"order": "spins opposed in 2/3 of the Mn–Mn pairs at 4.10 Å, 1/3 at 7.10 Å and 1/3 at 7.19 Å", "energy_meV_per_magnetic_atom": -5.7}, {"order": "spins opposed in 2/3 of the Mn–Mn pairs at 4.10 Å, 2/3 at 7.10 Å and 1/3 at 7.19 Å", "energy_meV_per_magnetic_atom": -0.6}, {"order": "parallel spins", "energy_meV_per_magnetic_atom": 0}]}, "ground_state": {"method": "r²SCAN+rVV10", "program": "dft", "energy_above_hull_meV_per_atom": 82}, "notes_on_the_results": {"notes": ["By their coarse meshes of k-points, the list's energies can be several meV off.", "Spins are opposed in 2/3 of the Mn–Mn pairs at 4.07 Å. The spins form alternating (012) layers, 3.3 Å apart.", "This is the lowest state found from five collinear starts. The list's distances and energies, per Mn, are from rougher runs with fewer k-points, on the structure relaxed from parallel spins. With the two compared states relaxed and with the full k-points, this state lies 25 meV per Mn below parallel spins. The list leaves out further states, from +37 up.", "In its magnetic order, a distortion strains the crystal by up to 1.8%, which is averaged out in the structure that is given."]}}